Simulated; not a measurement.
{"material": "amorphous Ba₀.₇Al₀.₃O₁.₁₅ on GaN", "family": "amorphous insulators on GaN and silicon carbide", "design": {"channel": "GaN", "host": "Ba", "guest": "Al", "share": 0.3, "nitrogen": 0}, "what": "one periodic stack of amorphous Ba₀.₇Al₀.₃O₁.₁₅ and GaN(0001), with two interfaces", "formula": "Al14Ba33Ga120H18N120O63", "method": "Quenched from the melt with the learned potential PET-MAD, and partly relaxed in r²SCAN with the channel's inner planes held. The barriers use this stack's line-up, HSE06 edges for the channel, and dielectric-dependent PBE0 edges for the vibrating glass. The channel is two mirrored halves, whose backs are capped with hydrogen and face each other across a gap.", "check_against_measurements": {"summary": "Barriers for holes were compared with 18 photoemission values from three groups, mostly of simple oxides on GaN. A change of insulator within one group's values was 0.63 eV off, against 1.03 eV for predicting no change, but among the metal oxides alone it was hardly better than predicting no change. Barriers for electrons failed the same check (1.6 eV off, no better than no change), and oxynitrides, the interface's own dipole and the other properties are unchecked.", "properties": {"barrier for holes": {"bar": "missed, with an error in a change of 0.63 eV, where 0.5 was allowed and predicting no change gives 1.03", "least_change_taken_as_resolved": "0.65 eV"}}, "failed": {"barrier for electrons": "an error in a change of 1.63 eV, against a bar of 0.50 and 1.60 for predicting no change"}}, "known_limit": "Against 12 measured cases on GaN and SiC, ten of this method's conduction edges were within about 0.8 eV, as often high as low. MgO's was about 3 eV too low, and that of an oxide of Al and Ti 1.5 eV too high. So a change in the barrier for electrons between insulators was no better than predicting none.", "caveats": ["By our own rule, a cell is partly crystallised if its cations' strongest Bragg peak is over half a perfect crystal's. Glassy ones have 0.15 to 0.4 of it, and some lie between.", "The hybrid's gaps of these glasses can miss those of real films by about 2 eV either way. Silica's is 9.9 eV against a measured 8.9 (Afanas'ev and Stesmans, 2000), and MgO's barriers on GaN are 2.3 eV for holes and 0.1 for electrons, against a measured 1.2 and 2.8 (Supardan and colleagues, 2019)."], "quench_ps": 13.8, "partly_crystallised": false, "strongest_bragg_peak_of_the_cations": 0.189, "barriers_ev": {"electrons": 1.006, "holes": 0.567}, "r2scan_gap_at_one_k_point_ev": 1.754, "largest_force_left_ev_angstrom": 0.094, "structure_from_learned_potential": {"lattice_angstrom": [[9.567, 5.524, 0.0], [-9.567, 5.524, 0.0], [0.0, 0.0, 50.828]], "sites_fractional": [["Ga", 0.0112, 0.5079, 0.5541], ["Ga", 0.1693, 0.8382, 0.5511], ["Ga", 0.0077, 0.0026, 0.5522], ["Ga", 0.1703, 0.3371, 0.5546], ["Ga", 0.3405, 0.6717, 0.5519], ["Ga", 0.3367, 0.1739, 0.5436], ["Ga", 0.4979, 0.5018, 0.5551], ["Ga", 0.682, 0.8449, 0.5539], ["Ga", 0.5019, 0.0025, 0.5409], ["Ga", 0.6568, 0.3226, 0.5542], ["Ga", 0.8331, 0.6634, 0.5557], ["Ga", 0.839, 0.1779, 0.5524], ["N", 0.1735, 0.6734, 0.5389], ["N", 0.3345, 0.0048, 0.5374], ["N", 0.1698, 0.1725, 0.5383], ["N", 0.3353, 0.5032, 0.54], ["N", 0.5085, 0.8375, 0.539], ["N", 0.5038, 0.3411, 0.5387], ["N", 0.6682, 0.669, 0.5415], ["N", 0.8441, 0.011, 0.5396], ["N", 0.6691, 0.1691, 0.5375], ["N", 0.8321, 0.4938, 0.5424], ["N", 0.9988, 0.8297, 0.5397], ["N", 0.0078, 0.3417, 0.5399], ["Ga", 0.1668, 0.6662, 0.5011], ["Ga", 0.3304, 0.9988, 0.4984], ["Ga", 0.164, 0.1677, 0.5001], ["Ga", 0.3333, 0.4991, 0.5018], ["Ga", 0.5012, 0.8296, 0.5], ["Ga", 0.5036, 0.3376, 0.5003], ["Ga", 0.6673, 0.6666, 0.5025], ["Ga", 0.8344, 0.0015, 0.5015], ["Ga", 0.6712, 0.171, 0.4995], ["Ga", 0.8342, 0.5, 0.5028], ["Ga", 0.9983, 0.8319, 0.5014], ["Ga", 0.002, 0.3354, 0.5017], ["N", 0.0, 0.5, 0.4883], ["N", 0.1667, 0.8333, 0.4883], ["N", 0.0, 0.0, 0.4883], ["N", 0.1667, 0.3333, 0.4883], ["N", 0.3333, 0.6667, 0.4883], ["N", 0.3333, 0.1667, 0.4883], ["N", 0.5, 0.5, 0.4883], ["N", 0.6667, 0.8333, 0.4883], ["N", 0.5, 0.0, 0.4883], ["N", 0.6667, 0.3333, 0.4883], ["N", 0.8333, 0.6667, 0.4883], ["N", 0.8333, 0.1667, 0.4883], ["Ga", 0.0, 0.5, 0.4498], ["Ga", 0.1667, 0.8333, 0.4498], ["Ga", 0.0, 0.0, 0.4498], ["Ga", 0.1667, 0.3333, 0.4498], ["Ga", 0.3333, 0.6667, 0.4498], ["Ga", 0.3333, 0.1667, 0.4498], ["Ga", 0.5, 0.5, 0.4498], ["Ga", 0.6667, 0.8333, 0.4498], ["Ga", 0.5, 0.0, 0.4498], ["Ga", 0.6667, 0.3333, 0.4498], ["Ga", 0.8333, 0.6667, 0.4498], ["Ga", 0.8333, 0.1667, 0.4498], ["N", 0.1667, 0.6667, 0.4372], ["N", 0.3333, 1.0, 0.4372], ["N", 0.1667, 0.1667, 0.4372], ["N", 0.3333, 0.5, 0.4372], ["N", 0.5, 0.8333, 0.4372], ["N", 0.5, 0.3333, 0.4372], ["N", 0.6667, 0.6667, 0.4372], ["N", 0.8333, 1.0, 0.4372], ["N", 0.6667, 0.1667, 0.4372], ["N", 0.8333, 0.5, 0.4372], ["N", 0.0, 0.8333, 0.4372], ["N", 1.0, 0.3333, 0.4372], ["Ga", 0.1667, 0.6667, 0.3987], ["Ga", 0.3333, 1.0, 0.3987], ["Ga", 0.1667, 0.1667, 0.3987], ["Ga", 0.3333, 0.5, 0.3987], ["Ga", 0.5, 0.8333, 0.3987], ["Ga", 0.5, 0.3333, 0.3987], ["Ga", 0.6667, 0.6667, 0.3987], ["Ga", 0.8333, 1.0, 0.3987], ["Ga", 0.6667, 0.1667, 0.3987], ["Ga", 0.8333, 0.5, 0.3987], ["Ga", 0.0, 0.8333, 0.3987], ["Ga", 1.0, 0.3333, 0.3987], ["N", 0.0, 0.5, 0.3861], ["N", 0.1667, 0.8333, 0.3861], ["N", 0.0, 0.0, 0.3861], ["N", 0.1667, 0.3333, 0.3861], ["N", 0.3333, 0.6667, 0.3861], ["N", 0.3333, 0.1667, 0.3861], ["N", 0.5, 0.5, 0.3861], ["N", 0.6667, 0.8333, 0.3861], ["N", 0.5, 0.0, 0.3861], ["N", 0.6667, 0.3333, 0.3861], ["N", 0.8333, 0.6667, 0.3861], ["N", 0.8333, 0.1667, 0.3861], ["Ga", 0.0, 0.5, 0.3476], ["Ga", 0.1667, 0.8333, 0.3476], ["Ga", 0.0, 0.0, 0.3476], ["Ga", 0.1667, 0.3333, 0.3476], ["Ga", 0.3333, 0.6667, 0.3476], ["Ga", 0.3333, 0.1667, 0.3476], ["Ga", 0.5, 0.5, 0.3476], ["Ga", 0.6667, 0.8333, 0.3476], ["Ga", 0.5, 0.0, 0.3476], ["Ga", 0.6667, 0.3333, 0.3476], ["Ga", 0.8333, 0.6667, 0.3476], ["Ga", 0.8333, 0.1667, 0.3476], ["N", 0.1667, 0.6667, 0.335], ["N", 0.3333, 1.0, 0.335], ["N", 0.1667, 0.1667, 0.335], ["N", 0.3333, 0.5, 0.335], ["N", 0.5, 0.8333, 0.335], ["N", 0.5, 0.3333, 0.335], ["N", 0.6667, 0.6667, 0.335], ["N", 0.8333, 1.0, 0.335], ["N", 0.6667, 0.1667, 0.335], ["N", 0.8333, 0.5, 0.335], ["N", 0.0, 0.8333, 0.335], ["N", 1.0, 0.3333, 0.335], ["H", 0.3333, 1.0, 0.315], ["H", 0.1667, 0.1667, 0.315], ["H", 0.3333, 0.5, 0.315], ["H", 0.5, 0.8333, 0.315], ["H", 0.6667, 0.6667, 0.315], ["H", 0.6667, 0.1667, 0.315], ["H", 0.8333, 0.5, 0.315], ["H", 0.0, 0.8333, 0.315], ["H", 1.0, 0.3333, 0.315], ["Ga", 0.0161, 0.503, 0.0036], ["Ga", 0.1661, 0.8302, 0.998], ["Ga", 0.9983, 0.0202, 0.0022], ["Ga", 0.1489, 0.3305, 0.001], ["Ga", 0.3085, 0.6416, 0.0014], ["Ga", 0.3307, 0.171, 0.9969], ["Ga", 0.5031, 0.4987, 0.9986], ["Ga", 0.6614, 0.8271, 0.9995], ["Ga", 0.4971, 0.9957, 0.0066], ["Ga", 0.676, 0.3293, 0.9949], ["Ga", 0.834, 0.6728, 0.9979], ["Ga", 0.8447, 0.1618, 0.003], ["N", 0.1676, 0.6748, 0.0157], ["N", 0.3318, 0.0022, 0.0112], ["N", 0.1717, 0.1741, 0.0138], ["N", 0.3331, 0.4902, 0.0128], ["N", 0.4869, 0.8203, 0.0107], ["N", 0.5078, 0.331, 0.0098], ["N", 0.6664, 0.6642, 0.0129], ["N", 0.8212, 0.9884, 0.0151], ["N", 0.6705, 0.161, 0.0116], ["N", 0.8409, 0.5038, 0.0097], ["N", 0.0022, 0.8446, 0.01], ["N", 0.9913, 0.3314, 0.0165], ["Ga", 0.1672, 0.6685, 0.0528], ["Ga", 0.3304, 0.0005, 0.0509], ["Ga", 0.1683, 0.168, 0.0515], ["Ga", 0.3341, 0.498, 0.0511], ["Ga", 0.4988, 0.8298, 0.0512], ["Ga", 0.5011, 0.3329, 0.0492], ["Ga", 0.6668, 0.6658, 0.0508], ["Ga", 0.8318, 0.9979, 0.0525], ["Ga", 0.669, 0.1689, 0.0513], ["Ga", 0.8335, 0.5006, 0.0497], ["Ga", 0.9999, 0.8343, 0.0499], ["Ga", 1.0, 0.3334, 0.0535], ["N", 0.0, 0.5, 0.0637], ["N", 0.1667, 0.8333, 0.0637], ["N", 0.0, 0.0, 0.0637], ["N", 0.1667, 0.3333, 0.0637], ["N", 0.3333, 0.6667, 0.0637], ["N", 0.3333, 0.1667, 0.0637], ["N", 0.5, 0.5, 0.0637], ["N", 0.6667, 0.8333, 0.0637], ["N", 0.5, 0.0, 0.0637], ["N", 0.6667, 0.3333, 0.0637], ["N", 0.8333, 0.6667, 0.0637], ["N", 0.8333, 0.1667, 0.0637], ["Ga", 0.0, 0.5, 0.1022], ["Ga", 0.1667, 0.8333, 0.1022], ["Ga", 0.0, 0.0, 0.1022], ["Ga", 0.1667, 0.3333, 0.1022], ["Ga", 0.3333, 0.6667, 0.1022], ["Ga", 0.3333, 0.1667, 0.1022], ["Ga", 0.5, 0.5, 0.1022], ["Ga", 0.6667, 0.8333, 0.1022], ["Ga", 0.5, 0.0, 0.1022], ["Ga", 0.6667, 0.3333, 0.1022], ["Ga", 0.8333, 0.6667, 0.1022], ["Ga", 0.8333, 0.1667, 0.1022], ["N", 0.1667, 0.6667, 0.1148], ["N", 0.3333, 1.0, 0.1148], ["N", 0.1667, 0.1667, 0.1148], ["N", 0.3333, 0.5, 0.1148], ["N", 0.5, 0.8333, 0.1148], ["N", 0.5, 0.3333, 0.1148], ["N", 0.6667, 0.6667, 0.1148], ["N", 0.8333, 1.0, 0.1148], ["N", 0.6667, 0.1667, 0.1148], ["N", 0.8333, 0.5, 0.1148], ["N", 0.0, 0.8333, 0.1148], ["N", 1.0, 0.3333, 0.1148], ["Ga", 0.1667, 0.6667, 0.1533], ["Ga", 0.3333, 1.0, 0.1533], ["Ga", 0.1667, 0.1667, 0.1533], ["Ga", 0.3333, 0.5, 0.1533], ["Ga", 0.5, 0.8333, 0.1533], ["Ga", 0.5, 0.3333, 0.1533], ["Ga", 0.6667, 0.6667, 0.1533], ["Ga", 0.8333, 1.0, 0.1533], ["Ga", 0.6667, 0.1667, 0.1533], ["Ga", 0.8333, 0.5, 0.1533], ["Ga", 0.0, 0.8333, 0.1533], ["Ga", 1.0, 0.3333, 0.1533], ["N", 0.0, 0.5, 0.1659], ["N", 0.1667, 0.8333, 0.1659], ["N", 0.0, 0.0, 0.1659], ["N", 0.1667, 0.3333, 0.1659], ["N", 0.3333, 0.6667, 0.1659], ["N", 0.3333, 0.1667, 0.1659], ["N", 0.5, 0.5, 0.1659], ["N", 0.6667, 0.8333, 0.1659], ["N", 0.5, 0.0, 0.1659], ["N", 0.6667, 0.3333, 0.1659], ["N", 0.8333, 0.6667, 0.1659], ["N", 0.8333, 0.1667, 0.1659], ["Ga", 0.0, 0.5, 0.2044], ["Ga", 0.1667, 0.8333, 0.2044], ["Ga", 0.0, 0.0, 0.2044], ["Ga", 0.1667, 0.3333, 0.2044], ["Ga", 0.3333, 0.6667, 0.2044], ["Ga", 0.3333, 0.1667, 0.2044], ["Ga", 0.5, 0.5, 0.2044], ["Ga", 0.6667, 0.8333, 0.2044], ["Ga", 0.5, 0.0, 0.2044], ["Ga", 0.6667, 0.3333, 0.2044], ["Ga", 0.8333, 0.6667, 0.2044], ["Ga", 0.8333, 0.1667, 0.2044], ["N", 0.1667, 0.6667, 0.217], ["N", 0.3333, 1.0, 0.217], ["N", 0.1667, 0.1667, 0.217], ["N", 0.3333, 0.5, 0.217], ["N", 0.5, 0.8333, 0.217], ["N", 0.5, 0.3333, 0.217], ["N", 0.6667, 0.6667, 0.217], ["N", 0.8333, 1.0, 0.217], ["N", 0.6667, 0.1667, 0.217], ["N", 0.8333, 0.5, 0.217], ["N", 0.0, 0.8333, 0.217], ["N", 1.0, 0.3333, 0.217], ["H", 0.3333, 1.0, 0.2371], ["H", 0.1667, 0.1667, 0.2371], ["H", 0.3333, 0.5, 0.2371], ["H", 0.5, 0.8333, 0.2371], ["H", 0.6667, 0.6667, 0.2371], ["H", 0.6667, 0.1667, 0.2371], ["H", 0.8333, 0.5, 0.2371], ["H", 0.0, 0.8333, 0.2371], ["H", 1.0, 0.3333, 0.2371], ["Ba", 0.4968, 0.5294, 0.7088], ["Al", 0.4483, 0.8747, 0.7166], ["O", 0.3588, 0.9433, 0.8438], ["O", 0.8165, 0.6786, 0.9616], ["Ba", 0.114, 0.5468, 0.7543], ["O", 0.4718, 0.4765, 0.5906], ["Ba", 0.8524, 0.7479, 0.7304], ["O", 0.7104, 0.809, 0.8656], ["O", 0.876, 0.9717, 0.7535], ["O", 0.3382, 0.0818, 0.7599], ["Al", 0.7172, 0.2432, 0.7994], ["O", 0.7127, 0.3058, 0.9609], ["O", 0.0605, 0.5566, 0.59], ["Ba", 0.1513, 0.16, 0.7305], ["O", 0.6009, 0.09, 0.7787], ["Ba", 0.8115, 0.1229, 0.9353], ["O", 0.8329, 0.6538, 0.5916], ["O", 0.5602, 0.0619, 0.7231], ["O", 0.3369, 0.3072, 0.8948], ["Ba", 0.4179, 0.1985, 0.8449], ["Ba", 0.3889, 0.2357, 0.615], ["O", 0.0006, 0.6242, 0.7178], ["Ba", 0.942, 0.5346, 0.9428], ["Ba", 0.5713, 0.1919, 0.6776], ["Al", 0.3871, 0.8513, 0.6511], ["O", 0.0554, 0.0131, 0.5862], ["Ba", 0.3193, 0.8255, 0.8028], ["Al", 0.2069, 0.9052, 0.7506], ["O", 0.6116, 0.4225, 0.6456], ["O", 0.1549, 0.4999, 0.9775], ["O", 0.4256, 0.0211, 0.6416], ["O", 0.6274, 0.3256, 0.8121], ["Ba", 0.8442, 0.1798, 0.7435], ["Ba", 0.0819, 0.173, 0.8742], ["O", 0.7764, 0.1632, 0.6559], ["O", 0.8199, 0.2126, 0.5866], ["O", 0.0333, 0.5895, 0.8972], ["O", 0.5099, 0.5342, 0.963], ["Al", 0.1122, 0.4845, 0.8939], ["O", 0.2672, 0.9565, 0.9098], ["O", 0.0245, 0.3395, 0.9158], ["O", 0.9042, 0.9782, 0.9092], ["O", 0.1588, 0.7827, 0.9637], ["O", 0.7794, 0.8012, 0.8098], ["Al", 0.8863, 0.493, 0.6972], ["Al", 0.4819, 0.0593, 0.7537], ["O", 0.6154, 0.5903, 0.7569], ["Ba", 0.3727, 0.4153, 0.7847], ["O", 0.6101, 0.2297, 0.8795], ["Al", 0.135, 0.2026, 0.6703], ["Ba", 0.7092, 0.9115, 0.6781], ["Ba", 0.6289, 0.8134, 0.7741], ["O", 0.5826, 0.2544, 0.5868], ["O", 0.6726, 0.8369, 0.9639], ["Ba", 0.0377, 0.0023, 0.7982], ["Ba", 0.4722, 0.2094, 0.9207], ["O", 0.5381, 0.7845, 0.7188], ["Ba", 0.4673, 0.5554, 0.878], ["Al", 0.6634, 0.6827, 0.9502], ["O", 0.7926, 0.1973, 0.8252], ["Ba", 0.9519, 0.1283, 0.6129], ["O", 0.9007, 0.3439, 0.6994], ["Al", 0.7295, 0.5402, 0.6682], ["Al", 0.7322, 0.8536, 0.8996], ["O", 0.9018, 0.5657, 0.6644], ["Ba", 0.7892, 0.5727, 0.7951], ["Ba", 0.8261, 0.4147, 0.8604], ["O", 0.7081, 0.4584, 0.7], ["O", 0.7061, 0.8818, 0.5889], ["Ba", 0.6401, 0.6743, 0.6168], ["O", 0.0817, 0.3166, 0.6541], ["O", 0.2899, 0.1649, 0.9622], ["O", 0.3564, 0.702, 0.5878], ["O", 0.2898, 0.5797, 0.9045], ["O", 0.0004, 0.9408, 0.8468], ["O", 0.2189, 0.8615, 0.5862], ["Ba", 0.2576, 0.3799, 0.9392], ["O", 0.6239, 0.9292, 0.9055], ["O", 0.1214, 0.9202, 0.7238], ["Ba", 0.5732, 0.0055, 0.6029], ["O", 0.3096, 0.6028, 0.7934], ["O", 0.2231, 0.2461, 0.8215], ["O", 0.2277, 0.7315, 0.6342], ["O", 0.2874, 0.2985, 0.689], ["Ba", 0.0665, 0.3573, 0.8146], ["Ba", 0.8196, 0.4165, 0.614], ["O", 0.985, 0.1602, 0.9774], ["O", 0.1208, 0.0682, 0.6502], ["Ba", 0.3645, 0.8082, 0.9275], ["O", 0.5173, 0.8112, 0.6436], ["O", 0.3664, 0.8538, 0.6863], ["O", 0.655, 0.6884, 0.916], ["O", 0.1633, 0.3213, 0.59], ["O", 0.9765, 0.1369, 0.6913], ["O", 0.8379, 0.6415, 0.8452], ["Ba", 0.0355, 0.8494, 0.6175], ["Al", 0.8273, 0.7964, 0.8432], ["O", 0.8625, 0.3653, 0.7793], ["Ba", 0.1192, 0.8202, 0.6805], ["Ba", 0.6109, 0.0139, 0.8588], ["Ba", 0.1256, 0.8179, 0.8697], ["O", 0.0904, 0.4205, 0.8617], ["O", 0.347, 0.8623, 0.7458], ["Ba", 0.0825, 0.9442, 0.9397], ["Ba", 0.2753, 0.4999, 0.6233], ["Al", 0.2129, 0.7131, 0.5993], ["Al", 0.9299, 0.2523, 0.6743], ["O", 0.1359, 0.3304, 0.76], ["O", 0.101, 0.8027, 0.7763], ["O", 0.7274, 0.6943, 0.6745]]}, "structure_after_r2scan": {"lattice_angstrom": [[9.567, 5.524, 0.0], [-9.567, 5.524, 0.0], [0.0, 0.0, 50.828]], "sites_fractional": [["Ga", 0.0071, 0.5039, 0.5538], ["Ga", 0.167, 0.8351, 0.5512], ["Ga", 0.008, 0.0017, 0.5521], ["Ga", 0.1695, 0.3363, 0.5545], ["Ga", 0.3375, 0.6689, 0.5521], ["Ga", 0.3366, 0.1727, 0.5443], ["Ga", 0.497, 0.5009, 0.5546], ["Ga", 0.6798, 0.8443, 0.5541], ["Ga", 0.5011, 0.002, 0.5426], ["Ga", 0.6541, 0.32, 0.5538], ["Ga", 0.833, 0.6638, 0.5561], ["Ga", 0.837, 0.1773, 0.5522], ["N", 0.171, 0.6707, 0.5388], ["N", 0.3331, 0.0027, 0.5378], ["N", 0.17, 0.1719, 0.5383], ["N", 0.3342, 0.5023, 0.5398], ["N", 0.506, 0.8359, 0.5394], ["N", 0.5025, 0.3401, 0.5383], ["N", 0.6683, 0.6694, 0.5416], ["N", 0.8432, 0.0101, 0.5398], ["N", 0.6677, 0.1674, 0.5373], ["N", 0.8297, 0.493, 0.5424], ["N", 0.998, 0.8289, 0.5396], ["N", 0.0065, 0.3399, 0.5396], ["Ga", 0.1666, 0.6659, 0.5011], ["Ga", 0.3308, 0.9987, 0.4989], ["Ga", 0.1644, 0.1679, 0.5003], ["Ga", 0.3331, 0.4991, 0.5018], ["Ga", 0.501, 0.8301, 0.5004], ["Ga", 0.5031, 0.3373, 0.5003], ["Ga", 0.6674, 0.6667, 0.5027], ["Ga", 0.8345, 0.0015, 0.5017], ["Ga", 0.6701, 0.1699, 0.4996], ["Ga", 0.8336, 0.4998, 0.5029], ["Ga", 0.9981, 0.8316, 0.5015], ["Ga", 0.0018, 0.3352, 0.5017], ["N", 0.0, 0.5, 0.4883], ["N", 0.1667, 0.8333, 0.4883], ["N", 0.0, 0.0, 0.4883], ["N", 0.1667, 0.3333, 0.4883], ["N", 0.3333, 0.6667, 0.4883], ["N", 0.3333, 0.1667, 0.4883], ["N", 0.5, 0.5, 0.4883], ["N", 0.6667, 0.8333, 0.4883], ["N", 0.5, 0.0, 0.4883], ["N", 0.6667, 0.3333, 0.4883], ["N", 0.8333, 0.6667, 0.4883], ["N", 0.8333, 0.1667, 0.4883], ["Ga", 0.0, 0.5, 0.4498], ["Ga", 0.1667, 0.8333, 0.4498], ["Ga", 0.0, 0.0, 0.4498], ["Ga", 0.1667, 0.3333, 0.4498], ["Ga", 0.3333, 0.6667, 0.4498], ["Ga", 0.3333, 0.1667, 0.4498], ["Ga", 0.5, 0.5, 0.4498], ["Ga", 0.6667, 0.8333, 0.4498], ["Ga", 0.5, 0.0, 0.4498], ["Ga", 0.6667, 0.3333, 0.4498], ["Ga", 0.8333, 0.6667, 0.4498], ["Ga", 0.8333, 0.1667, 0.4498], ["N", 0.1667, 0.6667, 0.4372], ["N", 0.3333, 1.0, 0.4372], ["N", 0.1667, 0.1667, 0.4372], ["N", 0.3333, 0.5, 0.4372], ["N", 0.5, 0.8333, 0.4372], ["N", 0.5, 0.3333, 0.4372], ["N", 0.6667, 0.6667, 0.4372], ["N", 0.8333, 1.0, 0.4372], ["N", 0.6667, 0.1667, 0.4372], ["N", 0.8333, 0.5, 0.4372], ["N", 0.0, 0.8333, 0.4372], ["N", 1.0, 0.3333, 0.4372], ["Ga", 0.1667, 0.6667, 0.3987], ["Ga", 0.3333, 1.0, 0.3987], ["Ga", 0.1667, 0.1667, 0.3987], ["Ga", 0.3333, 0.5, 0.3987], ["Ga", 0.5, 0.8333, 0.3987], ["Ga", 0.5, 0.3333, 0.3987], ["Ga", 0.6667, 0.6667, 0.3987], ["Ga", 0.8333, 1.0, 0.3987], ["Ga", 0.6667, 0.1667, 0.3987], ["Ga", 0.8333, 0.5, 0.3987], ["Ga", 0.0, 0.8333, 0.3987], ["Ga", 1.0, 0.3333, 0.3987], ["N", 0.0, 0.5, 0.3861], ["N", 0.1667, 0.8333, 0.3861], ["N", 0.0, 0.0, 0.3861], ["N", 0.1667, 0.3333, 0.3861], ["N", 0.3333, 0.6667, 0.3861], ["N", 0.3333, 0.1667, 0.3861], ["N", 0.5, 0.5, 0.3861], ["N", 0.6667, 0.8333, 0.3861], ["N", 0.5, 0.0, 0.3861], ["N", 0.6667, 0.3333, 0.3861], ["N", 0.8333, 0.6667, 0.3861], ["N", 0.8333, 0.1667, 0.3861], ["Ga", 0.0, 0.5, 0.3476], ["Ga", 0.1667, 0.8333, 0.3476], ["Ga", 0.0, 0.0, 0.3476], ["Ga", 0.1667, 0.3333, 0.3476], ["Ga", 0.3333, 0.6667, 0.3476], ["Ga", 0.3333, 0.1667, 0.3476], ["Ga", 0.5, 0.5, 0.3476], ["Ga", 0.6667, 0.8333, 0.3476], ["Ga", 0.5, 0.0, 0.3476], ["Ga", 0.6667, 0.3333, 0.3476], ["Ga", 0.8333, 0.6667, 0.3476], ["Ga", 0.8333, 0.1667, 0.3476], ["N", 0.1667, 0.6667, 0.335], ["N", 0.3333, 1.0, 0.335], ["N", 0.1667, 0.1667, 0.335], ["N", 0.3333, 0.5, 0.335], ["N", 0.5, 0.8333, 0.335], ["N", 0.5, 0.3333, 0.335], ["N", 0.6667, 0.6667, 0.335], ["N", 0.8333, 1.0, 0.335], ["N", 0.6667, 0.1667, 0.335], ["N", 0.8333, 0.5, 0.335], ["N", 0.0, 0.8333, 0.335], ["N", 1.0, 0.3333, 0.335], ["H", 0.3333, 1.0, 0.315], ["H", 0.1667, 0.1667, 0.315], ["H", 0.3333, 0.5, 0.315], ["H", 0.5, 0.8333, 0.315], ["H", 0.6667, 0.6667, 0.315], ["H", 0.6667, 0.1667, 0.315], ["H", 0.8333, 0.5, 0.315], ["H", 0.0, 0.8333, 0.315], ["H", 1.0, 0.3333, 0.315], ["Ga", 0.0155, 0.5027, 0.0031], ["Ga", 0.1634, 0.8281, 0.9979], ["Ga", 0.9971, 0.0196, 0.0017], ["Ga", 0.1478, 0.3297, 0.0007], ["Ga", 0.3074, 0.6408, 0.0009], ["Ga", 0.3273, 0.1685, 0.9968], ["Ga", 0.4997, 0.497, 0.9987], ["Ga", 0.6608, 0.8257, 0.9995], ["Ga", 0.496, 0.9949, 0.0062], ["Ga", 0.6716, 0.3268, 0.995], ["Ga", 0.8311, 0.6703, 0.9976], ["Ga", 0.8439, 0.1614, 0.0025], ["N", 0.1667, 0.6734, 0.0157], ["N", 0.3302, 0.0004, 0.0112], ["N", 0.1694, 0.1732, 0.0139], ["N", 0.3308, 0.4896, 0.013], ["N", 0.4864, 0.8198, 0.0106], ["N", 0.5046, 0.3294, 0.0099], ["N", 0.6645, 0.6624, 0.0129], ["N", 0.8203, 0.9881, 0.015], ["N", 0.6694, 0.16, 0.0117], ["N", 0.8393, 0.5019, 0.0095], ["N", 0.9996, 0.843, 0.0099], ["N", 0.9907, 0.331, 0.0163], ["Ga", 0.1671, 0.6683, 0.0526], ["Ga", 0.3302, 0.0003, 0.0507], ["Ga", 0.168, 0.1681, 0.0514], ["Ga", 0.3337, 0.4979, 0.051], ["Ga", 0.4985, 0.8296, 0.0509], ["Ga", 0.5007, 0.3328, 0.0492], ["Ga", 0.6665, 0.6656, 0.0507], ["Ga", 0.8318, 0.998, 0.0523], ["Ga", 0.669, 0.1685, 0.0511], ["Ga", 0.8335, 0.5004, 0.0495], ["Ga", 0.9994, 0.8343, 0.0496], ["Ga", 0.9999, 0.3334, 0.0532], ["N", 0.0, 0.5, 0.0637], ["N", 0.1667, 0.8333, 0.0637], ["N", 0.0, 0.0, 0.0637], ["N", 0.1667, 0.3333, 0.0637], ["N", 0.3333, 0.6667, 0.0637], ["N", 0.3333, 0.1667, 0.0637], ["N", 0.5, 0.5, 0.0637], ["N", 0.6667, 0.8333, 0.0637], ["N", 0.5, 0.0, 0.0637], ["N", 0.6667, 0.3333, 0.0637], ["N", 0.8333, 0.6667, 0.0637], ["N", 0.8333, 0.1667, 0.0637], ["Ga", 0.0, 0.5, 0.1022], ["Ga", 0.1667, 0.8333, 0.1022], ["Ga", 0.0, 0.0, 0.1022], ["Ga", 0.1667, 0.3333, 0.1022], ["Ga", 0.3333, 0.6667, 0.1022], ["Ga", 0.3333, 0.1667, 0.1022], ["Ga", 0.5, 0.5, 0.1022], ["Ga", 0.6667, 0.8333, 0.1022], ["Ga", 0.5, 0.0, 0.1022], ["Ga", 0.6667, 0.3333, 0.1022], ["Ga", 0.8333, 0.6667, 0.1022], ["Ga", 0.8333, 0.1667, 0.1022], ["N", 0.1667, 0.6667, 0.1148], ["N", 0.3333, 1.0, 0.1148], ["N", 0.1667, 0.1667, 0.1148], ["N", 0.3333, 0.5, 0.1148], ["N", 0.5, 0.8333, 0.1148], ["N", 0.5, 0.3333, 0.1148], ["N", 0.6667, 0.6667, 0.1148], ["N", 0.8333, 1.0, 0.1148], ["N", 0.6667, 0.1667, 0.1148], ["N", 0.8333, 0.5, 0.1148], ["N", 0.0, 0.8333, 0.1148], ["N", 1.0, 0.3333, 0.1148], ["Ga", 0.1667, 0.6667, 0.1533], ["Ga", 0.3333, 1.0, 0.1533], ["Ga", 0.1667, 0.1667, 0.1533], ["Ga", 0.3333, 0.5, 0.1533], ["Ga", 0.5, 0.8333, 0.1533], ["Ga", 0.5, 0.3333, 0.1533], ["Ga", 0.6667, 0.6667, 0.1533], ["Ga", 0.8333, 1.0, 0.1533], ["Ga", 0.6667, 0.1667, 0.1533], ["Ga", 0.8333, 0.5, 0.1533], ["Ga", 0.0, 0.8333, 0.1533], ["Ga", 1.0, 0.3333, 0.1533], ["N", 0.0, 0.5, 0.1659], ["N", 0.1667, 0.8333, 0.1659], ["N", 0.0, 0.0, 0.1659], ["N", 0.1667, 0.3333, 0.1659], ["N", 0.3333, 0.6667, 0.1659], ["N", 0.3333, 0.1667, 0.1659], ["N", 0.5, 0.5, 0.1659], ["N", 0.6667, 0.8333, 0.1659], ["N", 0.5, 0.0, 0.1659], ["N", 0.6667, 0.3333, 0.1659], ["N", 0.8333, 0.6667, 0.1659], ["N", 0.8333, 0.1667, 0.1659], ["Ga", 0.0, 0.5, 0.2044], ["Ga", 0.1667, 0.8333, 0.2044], ["Ga", 0.0, 0.0, 0.2044], ["Ga", 0.1667, 0.3333, 0.2044], ["Ga", 0.3333, 0.6667, 0.2044], ["Ga", 0.3333, 0.1667, 0.2044], ["Ga", 0.5, 0.5, 0.2044], ["Ga", 0.6667, 0.8333, 0.2044], ["Ga", 0.5, 0.0, 0.2044], ["Ga", 0.6667, 0.3333, 0.2044], ["Ga", 0.8333, 0.6667, 0.2044], ["Ga", 0.8333, 0.1667, 0.2044], ["N", 0.1667, 0.6667, 0.217], ["N", 0.3333, 1.0, 0.217], ["N", 0.1667, 0.1667, 0.217], ["N", 0.3333, 0.5, 0.217], ["N", 0.5, 0.8333, 0.217], ["N", 0.5, 0.3333, 0.217], ["N", 0.6667, 0.6667, 0.217], ["N", 0.8333, 1.0, 0.217], ["N", 0.6667, 0.1667, 0.217], ["N", 0.8333, 0.5, 0.217], ["N", 0.0, 0.8333, 0.217], ["N", 1.0, 0.3333, 0.217], ["H", 0.3333, 1.0, 0.2371], ["H", 0.1667, 0.1667, 0.2371], ["H", 0.3333, 0.5, 0.2371], ["H", 0.5, 0.8333, 0.2371], ["H", 0.6667, 0.6667, 0.2371], ["H", 0.6667, 0.1667, 0.2371], ["H", 0.8333, 0.5, 0.2371], ["H", 0.0, 0.8333, 0.2371], ["H", 1.0, 0.3333, 0.2371], ["Ba", 0.4647, 0.5061, 0.7111], ["Al", 0.4189, 0.852, 0.7168], ["O", 0.3278, 0.9172, 0.8438], ["O", 0.8082, 0.6714, 0.9616], ["Ba", 0.0804, 0.5179, 0.7552], ["O", 0.4715, 0.4748, 0.5898], ["Ba", 0.8224, 0.7198, 0.7311], ["O", 0.6852, 0.7939, 0.8657], ["O", 0.8431, 0.9449, 0.752], ["O", 0.3, 0.0557, 0.7589], ["Al", 0.6807, 0.2203, 0.7994], ["O", 0.7002, 0.296, 0.9611], ["O", 0.0482, 0.5453, 0.5894], ["Ba", 0.1067, 0.1268, 0.7292], ["O", 0.5643, 0.0682, 0.7786], ["Ba", 0.7945, 0.1081, 0.9352], ["O", 0.8355, 0.6584, 0.5921], ["O", 0.5269, 0.039, 0.7231], ["O", 0.3187, 0.2924, 0.8946], ["Ba", 0.3878, 0.1737, 0.8454], ["Ba", 0.3701, 0.2287, 0.6135], ["O", 0.9601, 0.5802, 0.7181], ["Ba", 0.9283, 0.5208, 0.9427], ["Ba", 0.5334, 0.1653, 0.6772], ["Al", 0.3638, 0.8312, 0.6504], ["O", 0.0585, 0.0138, 0.5859], ["Ba", 0.2856, 0.8015, 0.8025], ["Al", 0.1718, 0.8785, 0.7496], ["O", 0.5782, 0.4024, 0.6452], ["O", 0.1547, 0.4999, 0.977], ["O", 0.3959, 0.9977, 0.6406], ["O", 0.5922, 0.3031, 0.8124], ["Ba", 0.8059, 0.1544, 0.7441], ["Ba", 0.0617, 0.1549, 0.8735], ["O", 0.7414, 0.134, 0.6522], ["O", 0.8175, 0.2153, 0.5861], ["O", 0.0056, 0.568, 0.8969], ["O", 0.5011, 0.529, 0.9633], ["Al", 0.0865, 0.4645, 0.8935], ["O", 0.2426, 0.9408, 0.9095], ["O", 0.0076, 0.327, 0.9171], ["O", 0.8844, 0.9639, 0.909], ["O", 0.1507, 0.777, 0.9638], ["O", 0.7509, 0.7829, 0.8099], ["Al", 0.8388, 0.4514, 0.698], ["Al", 0.4457, 0.0353, 0.7534], ["O", 0.583, 0.5663, 0.7584], ["Ba", 0.3363, 0.3879, 0.7852], ["O", 0.5835, 0.2047, 0.8793], ["Al", 0.1126, 0.2039, 0.6695], ["Ba", 0.6784, 0.8865, 0.6792], ["Ba", 0.5974, 0.7901, 0.7741], ["O", 0.5715, 0.2439, 0.5856], ["O", 0.6703, 0.8325, 0.9638], ["Ba", 0.0083, 0.9811, 0.7979], ["Ba", 0.4535, 0.1943, 0.9203], ["O", 0.5079, 0.7617, 0.7198], ["Ba", 0.4505, 0.5413, 0.8773], ["Al", 0.6546, 0.6753, 0.9502], ["O", 0.7564, 0.1731, 0.8249], ["Ba", 0.9461, 0.1249, 0.612], ["O", 0.841, 0.2959, 0.6985], ["Al", 0.6942, 0.5144, 0.6685], ["Al", 0.7123, 0.8393, 0.8997], ["O", 0.8611, 0.5247, 0.6652], ["Ba", 0.7552, 0.55, 0.7951], ["Ba", 0.7977, 0.3949, 0.8602], ["O", 0.6658, 0.4298, 0.7003], ["O", 0.7012, 0.8808, 0.5891], ["Ba", 0.6341, 0.67, 0.6165], ["O", 0.0495, 0.3131, 0.6543], ["O", 0.2801, 0.1559, 0.9625], ["O", 0.3444, 0.6897, 0.5881], ["O", 0.2666, 0.5641, 0.9026], ["O", 0.9735, 0.9195, 0.8465], ["O", 0.2097, 0.8508, 0.5863], ["Ba", 0.2425, 0.369, 0.9383], ["O", 0.6027, 0.9125, 0.9062], ["O", 0.089, 0.888, 0.7217], ["Ba", 0.5771, 0.0101, 0.6062], ["O", 0.2708, 0.5756, 0.7936], ["O", 0.1905, 0.2228, 0.8226], ["O", 0.2036, 0.7091, 0.6342], ["O", 0.2516, 0.294, 0.6912], ["Ba", 0.0286, 0.3299, 0.8144], ["Ba", 0.8075, 0.4128, 0.6138], ["O", 0.9828, 0.1586, 0.9769], ["O", 0.1273, 0.0983, 0.6458], ["Ba", 0.3428, 0.7932, 0.9263], ["O", 0.4928, 0.789, 0.6434], ["O", 0.3437, 0.8323, 0.6857], ["O", 0.6407, 0.6747, 0.9161], ["O", 0.1633, 0.3196, 0.5898], ["O", 0.9444, 0.1118, 0.6877], ["O", 0.8048, 0.6201, 0.8455], ["Ba", 0.0442, 0.8604, 0.6189], ["Al", 0.7995, 0.7774, 0.8431], ["O", 0.8266, 0.3422, 0.7794], ["Ba", 0.084, 0.7606, 0.6815], ["Ba", 0.583, 0.9907, 0.8588], ["Ba", 0.0945, 0.7973, 0.8699], ["O", 0.0516, 0.3902, 0.862], ["O", 0.3134, 0.8375, 0.7454], ["Ba", 0.0655, 0.9333, 0.9399], ["Ba", 0.266, 0.4918, 0.6247], ["Al", 0.1998, 0.7001, 0.5991], ["Al", 0.8891, 0.2245, 0.6723], ["O", 0.0966, 0.2967, 0.7607], ["O", 0.0629, 0.7763, 0.775], ["O", 0.7065, 0.6756, 0.6746]]}, "definitions": "The barrier for holes is the channel's valence edge less the insulator's, and that for electrons is the insulator's conduction edge less the channel's. By our own rule, the glass's valence edge passes over one filled level for every 20 anions, which in oxides usually puts it 0.2 to 0.7 eV under the highest, and with nitrogen can put it further. Its conduction edge passes over up to as many empty levels that are spread over fewer than ten atoms.", "run_times": ["r²SCAN and HSE06 on the channel's crystal (4 atoms): 11 s on 16 vCPUs (Intel Xeon).", "melt, quench and vibrations of the glass with PET-MAD, 6 runs (99 atoms): 1,815 to 1,906 s each on 4 vCPUs (AMD EPYC).", "r²SCAN relaxation of the glass in the DFT code, 6 runs (99 atoms): 139 to 745 s each on 16 vCPUs (AMD EPYC, Intel Xeon).", "levels of the glass in the DFT code, once with HSE06 and twice with dielectric-dependent PBE0, 6 runs (99 atoms): 243 to 497 s each on 16 vCPUs (AMD EPYC, Intel Xeon).", "melt and quench of the insulator on the channel with PET-MAD, 10 runs (278 atoms): 665 to 1,303 s each on 16 vCPUs (AMD EPYC, Intel Xeon).", "r²SCAN relaxation of the stack in the DFT code, 10 runs (368 atoms): 548 to 1,265 s each on 16 vCPUs (AMD EPYC, Intel Xeon)."]}